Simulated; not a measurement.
{"series": "Knocking Si, kicked with any ligands of its own, off Si(110), with one H on each top Si atom, along the normal, after a modification (12 in the cell, or 9.6 per nm²)", "what_changes": "the modifier, and with it the site", "about": "These values are gathered from the members' own records, and the series may have further members that aren't given here. A pair of members is compared in the methods that have both. The methods disagree on it if two put it in opposite orders, each by more than any stated margin, and it's otherwise too close to tell if one is within that margin. Signs are counted likewise. A percentage is null where the mean size is within the margin. Agreement between methods doesn't show that they're right.", "quantities": [{"quantity": "the least kick that takes it off, in eV", "methods_and_checks": ["Molecular dynamics in r²SCAN in VASP, on few k-points, with each threshold found to within 3%. Where surfaces are compared, each has one site, chosen for its few bonds to the host, and beside a foreign atom if any is. It needn't be the easiest site. A group's atoms all get the same velocity, and the threshold for a recoil of just one of them could be quite different. A sample was searched again in other functionals. Three thresholds in r²SCAN were checked against electron-beam damage. A threshold's largest part is the energy to free an atom, which was checked by 24 elements' cohesive energies, without zero-point or spin–orbit terms. In r²SCAN those are a mean of 0.36 eV (6%) off, and the differences between elements 0.51 eV (25%), of which 94% have the right sign. The three thresholds meet the marks that were set beforehand, but those differences miss theirs, of 20%, so a comparison between elemental solids is rough."], "members": [{"member": "H replaced by F: SiF from atom 60, with 3 bonds to Si", "r²SCAN": 8.48}, {"member": "added H: SiH₃ from atom 70, with 1 bond to Si", "note": "Its own record lists doubts.", "r²SCAN": 8.07}]}, {"quantity": "the frozen removal energy, in eV", "methods_and_checks": ["In VASP, on few k-points. The energy to take the kicked atoms far away with every atom frozen, theirs and the slab's, as single points on the r²SCAN structure. The slab and the free atoms are each neutral, and each the lowest that a few starting spins led to. The other methods start from r²SCAN's electronic states, and only rVV10 has long-range dispersion. Nothing relaxes, so it's more than a desorption energy. It can't be measured."], "members": [{"member": "H replaced by F: SiF from atom 60, with 3 bonds to Si", "r²SCAN": 6.35, "r²SCAN+rVV10": 6.55, "PBEsol": 6.22, "RPBE": 5.46, "HSE06": 6.35}, {"member": "added H: SiH₃ from atom 70, with 1 bond to Si", "note": "Its own record lists doubts.", "r²SCAN": 3.18, "r²SCAN+rVV10": 3.34, "PBEsol": 3.39, "RPBE": 2.85, "HSE06": 3.19}], "agreement": {"margin": 0.1, "all methods": {"on_each_member's_sign": {"agree": 2, "disagree": 0}, "on_each_pair's_order": {"agree": 1, "disagree": 0}}, "r²SCAN+rVV10 against r²SCAN": {"on_each_member's_sign": {"agree": 2, "disagree": 0}, "on_each_pair's_order": {"agree": 1, "disagree": 0}, "mean_difference": 0.18, "mean_absolute_difference_as_percent_of_the_mean_size": 3.8, "mean_absolute_difference_in_changes_between_members_as_percent_of_their_mean_size": 1.3}, "PBEsol against r²SCAN": {"on_each_member's_sign": {"agree": 2, "disagree": 0}, "on_each_pair's_order": {"agree": 1, "disagree": 0}, "mean_difference": 0.04, "mean_absolute_difference_as_percent_of_the_mean_size": 3.6, "mean_absolute_difference_in_changes_between_members_as_percent_of_their_mean_size": 10.7}, "RPBE against r²SCAN": {"on_each_member's_sign": {"agree": 2, "disagree": 0}, "on_each_pair's_order": {"agree": 1, "disagree": 0}, "mean_difference": -0.61, "mean_absolute_difference_as_percent_of_the_mean_size": 12.8, "mean_absolute_difference_in_changes_between_members_as_percent_of_their_mean_size": 17.7}, "HSE06 against r²SCAN": {"on_each_member's_sign": {"agree": 2, "disagree": 0}, "on_each_pair's_order": {"agree": 1, "disagree": 0}, "mean_difference": 0.005, "mean_absolute_difference_as_percent_of_the_mean_size": 0.1, "mean_absolute_difference_in_changes_between_members_as_percent_of_their_mean_size": 0.3}}}]}